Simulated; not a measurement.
{"formula": "TlPb2TaO6", "space_group": "C2/m", "property": "spin–orbit splittings at the band edges", "method": {"name": "r²SCAN with spin–orbit coupling", "program": "dft", "known_error": "In our tests on 11 semiconductors with no atom heavier than tellurium, r²SCAN's split-off energies were typically 5% under the measured ones (in Carrier and Wei, arXiv:cond-mat/0403409), while its gaps are usually too narrow, and its spin splittings have had only one test against measurement (Sakano et al., arXiv:1205.3005)."}, "notes": ["The bands, and so the gap, were made self-consistent with spin–orbit coupling, with no atom moved.", "The crystal has an inversion, which with time reversal keeps every level twofold, so no band's spins are split.", "Coordinates of k are in the reciprocal axes of the conventional cell.", "The remaining notes are on the crystal's structure and ground state.", "The gap in r²SCAN is typically 20 to 30% too narrow, by our tests."], "structure": {"cell": {"a": 9.976, "b": 5.839, "c": 6.003, "beta": 125.26}, "sites": [["Tl", "2a", 0, 0, 0], ["Pb", "4i", 0.2461, 0, 0.7202], ["Ta", "2d", 0, 0.5, 0.5], ["O", "4i", 0.2677, 0, 0.1848], ["O", "8j", 0.0552, 0.2596, 0.3269]], "relaxed_in": "r²SCAN", "starting_structure": "a calculated one, made by putting other elements into a structure from the Materials Project or the Crystallography Open Database and relaxing it with the learned potential PET-OMat"}, "values": {"r²SCAN_gap_without_the_coupling_eV": 1.75, "r²SCAN_gap_with_the_coupling_eV": 1.7, "valence_top_at": "zone-boundary point k = (0.5, 0.5, 0)", "conduction_bottom_at": "zone-boundary point k = (1, 0, 0)", "valence_spin_splitting_meV": 0, "valence_spin_splitting_coefficient_α_eV_Å": 0, "conduction_spin_splitting_meV": 0, "conduction_spin_splitting_coefficient_α_eV_Å": 0}, "ground_state": {"method": "r²SCAN", "program": "dft", "energy_above_hull_meV_per_atom": 65, "magnetic_order": "none"}, "notes_on_the_results": {"notes": ["Without the coupling, neither edge is a threefold level that lies clear of the other bands, so no split-off energy is given."]}, "run_times": {"this_property": ["r²SCAN+SOC single point with band energies (10 atoms, 4×4×4 k-mesh, with a search for the band edges over many further k-points): 8 s on 16 vCPUs (Intel Xeon)."]}}